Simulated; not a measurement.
{"material": "amorphous Si₃N₄", "defect": "interstitial Ti", "method": "These results are calculated by density functional theory, in the hybrid HSE06 unless a key names another functional. The film is modelled by 6 periodic cells, with no surface, which were chosen from 32 for a low energy, a wide gap and few dangling bonds. First learned NEP potentials quenched them from the melt at about 20 K/ps and a chosen density, with springs against gas molecules, and the learned PET-MAD-S 1.6 annealed those. r²SCAN then aged each by keeping whichever of over 100 local disturbances lowered it, and r²SCAN+rVV10 relaxed it to zero stress. Plain r²SCAN then relaxed its atoms once more. Each site is a random hollow of a cell. The film only relaxes about the defect, and isn't melted or annealed with it, so an impurity that was there during growth may be bonded otherwise. The search can move the defect by a bond or more, and to another place at each charge. Our plane-wave PAW DFT code relaxed each charge at fixed volume and spin, first in r²SCAN (500 eV) from distorted starts and from the neighbouring charges' structures, and then in HSE06 (450 eV) from the best of those, at Γ. Spin–orbit coupling and zero-point motion are left out. Charged cells have Kumagai and Oba's correction, and vertical levels that of Gake et al., both in our own code, with the film's dielectric constants from perturbation theory in r²SCAN, at Γ in one to three of its cells. A carrier that is trapped away from the defect gets a point charge of its own, even in a neutral cell. With a distant carrier the correction is rough, and can be off by more than the error stated below.", "known_error": "In our tests, mostly on vacancies, H and main-group guests in oxides and nitrides, a site's thermodynamic level in HSE06 moved by 0.05 eV in VASP at the same structures (root mean square), by 0.2 in a cell four times as large, and by 0.2 with 60% more starts, which moved a mean of six sites by 0.1. Most hardly moved, and a few by 1 eV or more. Those starts moved HSE06's vertical levels by 0.4 eV, and formation energies in both HSE06 and r²SCAN by 0.2, apart from two sites in Si₃N₄. Where we compared them, HSE06's gaps of such cells lay from about 1.5 eV under measured ones (SiO₂ and AlN) to about 1 over (Nb₂O₅), so whether a level near an edge is in a real film's gap isn't settled.", "check_against_measurements": "We found no measured level of an identified defect in an amorphous nitride. In HSE06, eleven vertical levels in amorphous oxides were 0.9 eV from measured absorption, photoemission and detrapping energies (root mean square), which misses our bar of 0.6, though an absorption also has the attraction that these leave out. The error in a change was 1.2 eV, against 2.1 for predicting none. HSE06's thermodynamic levels in two silicate glasses failed against redox potentials in melts: under 80% of pairs were in order, and changes were worse than predicting none. A melt compensates each charge and these cells don't, and the errors follow the defect's charge, by about 1 eV for each unit.", "definitions": "A level is the Fermi level at which two relaxed charges are equal in energy, whatever barrier lies between them. A vertical level keeps the atoms of its first charge, and has no attraction between electron and hole. Each method's edges are its own highest filled and lowest empty levels of the same cell with nothing added. They can be tail states, and they and the film's own traps can lie on the miscoordinated atoms that a fast quench leaves. U is the level at which a charge gains an electron less that at which it loses one. It is given only at sites where every carrier is on or beside the defect, and the spin on the Ti changes in both steps with no bond between anions made or broken, so its mean needn't be the difference of the mean levels. A carrier counts as spread if under about half of it lies in a sphere of 15 atoms' volume. So small a cell can't hold a shallow, hydrogen-like state. A state with no unpaired electron is spin-restricted. Each method has its own state of each charge, which is the lowest that it found, except that one with a spread carrier has to be 0.7 eV lower to count, and one with a carrier trapped elsewhere 0.5 eV. Charges that weren't tried can be lower, as the film itself can trap further carriers. A bond is any contact within 0.45 Å of the covalent radii's sum that no third atom bridges at over 80°. But two cations, or two anions, that have two N or O neighbours in common count as bonded only if they share a filled orbital near the gap. Formation energies have the Fermi level at the method's own valence edge, and exchange atoms with ω-Ti. They leave out what the glass itself gained, where undoing the defect shows a gain. If the Ti held all the change, its formal valence would be the charge.", "charges_tried": ["+3", "+2", "+1", "0"], "charges_left_out_as_too_large_for_the_cell": ["+4"], "sites": 6, "levels": [{"charges": "+3/+2", "above_valence_edge_in_hse06_ev": {"mean": 1.0, "standard_deviation": 0.45, "sites": 6}, "below_conduction_edge_in_hse06_ev": {"mean": 3.21, "standard_deviation": 0.57, "sites": 6}, "above_valence_edge_by_site_in_hse06_ev": [0.74, 0.99, 1.25, 1.14, 0.29, 1.6], "above_valence_edge_in_r2scan_ev": {"mean": 0.38, "standard_deviation": 0.4, "sites": 6}}, {"charges": "+2/+1", "above_valence_edge_in_hse06_ev": {"mean": 2.18, "standard_deviation": 0.62, "sites": 6}, "below_conduction_edge_in_hse06_ev": {"mean": 2.03, "standard_deviation": 0.58, "sites": 6}, "above_valence_edge_by_site_in_hse06_ev": [1.5, 3.1, 2.19, 2.24, 2.57, 1.48], "above_valence_edge_in_r2scan_ev": {"mean": 1.47, "standard_deviation": 0.7, "sites": 6}}, {"charges": "+1/0", "above_valence_edge_in_hse06_ev": {"mean": 2.32, "standard_deviation": 0.47, "sites": 6}, "below_conduction_edge_in_hse06_ev": {"mean": 1.89, "standard_deviation": 0.54, "sites": 6}, "above_valence_edge_by_site_in_hse06_ev": [2.64, 1.97, 2.9, 1.64, 2.19, 2.58], "above_valence_edge_in_r2scan_ev": {"mean": 1.71, "standard_deviation": 0.49, "sites": 6}}, {"charges": "+3/+1", "above_valence_edge_in_hse06_ev": {"mean": 1.59, "standard_deviation": 0.31, "sites": 6}, "below_conduction_edge_in_hse06_ev": {"mean": 2.62, "standard_deviation": 0.36, "sites": 6}, "above_valence_edge_by_site_in_hse06_ev": [1.12, 2.04, 1.72, 1.69, 1.43, 1.54], "above_valence_edge_in_r2scan_ev": {"mean": 0.93, "standard_deviation": 0.32, "sites": 6}}, {"charges": "+2/0", "above_valence_edge_in_hse06_ev": {"mean": 2.25, "standard_deviation": 0.27, "sites": 6}, "below_conduction_edge_in_hse06_ev": {"mean": 1.96, "standard_deviation": 0.28, "sites": 6}, "above_valence_edge_by_site_in_hse06_ev": [2.07, 2.53, 2.55, 1.94, 2.38, 2.03], "above_valence_edge_in_r2scan_ev": {"mean": 1.59, "standard_deviation": 0.28, "sites": 6}}], "vertical_levels": [{"from_charge": "+3", "to_charge": "+2", "above_valence_edge_in_hse06_ev": {"mean": 1.82, "standard_deviation": 0.56, "sites": 6}, "below_conduction_edge_in_hse06_ev": {"mean": 2.39, "standard_deviation": 0.64, "sites": 6}, "above_valence_edge_by_site_in_hse06_ev": [1.4, 2.17, 1.96, 1.92, 0.94, 2.51]}, {"from_charge": "+2", "to_charge": "+3", "above_valence_edge_in_hse06_ev": {"mean": -0.02, "standard_deviation": 0.45, "sites": 6}, "below_conduction_edge_in_hse06_ev": {"mean": 4.23, "standard_deviation": 0.59, "sites": 6}, "above_valence_edge_by_site_in_hse06_ev": [0.03, -0.74, 0.46, 0.31, -0.37, 0.2], "notes_on_hse06": ["At 2 of the 6 sites it lies within the valence band."]}, {"from_charge": "+2", "to_charge": "+1", "above_valence_edge_in_hse06_ev": {"mean": 3.1, "standard_deviation": 0.09, "sites": 2}, "below_conduction_edge_in_hse06_ev": {"mean": 1.07, "standard_deviation": 0.28, "sites": 2}, "above_valence_edge_by_site_in_hse06_ev": [3.16, null, null, null, null, 3.04], "notes_on_hse06": ["At 4 of the 6 sites there is no value, as a carrier lay away from the defect, the orbital nearest the gap wasn't the defect's, the changed state wasn't found on it, or a calculation failed. The mean leaves such sites out."]}, {"from_charge": "+1", "to_charge": "+2", "above_valence_edge_in_hse06_ev": {"mean": 0.72, "standard_deviation": 0.65, "sites": 6}, "below_conduction_edge_in_hse06_ev": {"mean": 3.48, "standard_deviation": 0.54, "sites": 6}, "above_valence_edge_by_site_in_hse06_ev": [0.45, 1.84, 0.77, 1.02, 0.09, 0.18]}, {"from_charge": "+1", "to_charge": "0", "above_valence_edge_in_hse06_ev": {"mean": 3.22, "standard_deviation": 0.38, "sites": 6}, "below_conduction_edge_in_hse06_ev": {"mean": 0.99, "standard_deviation": 0.33, "sites": 6}, "above_valence_edge_by_site_in_hse06_ev": [3.37, 3.62, 3.57, 2.75, 2.76, 3.23]}, {"from_charge": "0", "to_charge": "+1", "above_valence_edge_in_hse06_ev": {"mean": 1.91, "standard_deviation": 0.25, "sites": 4}, "below_conduction_edge_in_hse06_ev": {"mean": 2.25, "standard_deviation": 0.31, "sites": 4}, "above_valence_edge_by_site_in_hse06_ev": [1.91, null, 2.22, null, 1.61, 1.91], "notes_on_hse06": ["At 2 of the 6 sites there is no value, as a carrier lay away from the defect, the orbital nearest the gap wasn't the defect's, the changed state wasn't found on it, or a calculation failed. The mean leaves such sites out."]}], "u_by_charge_in_hse06_ev": {"+2": {"mean": 1.18, "standard_deviation": 0.89, "sites": 6}, "+1": {"mean": 0.14, "standard_deviation": 0.97, "sites": 6}}, "states_in_hse06": [{"charge": "+3", "sites_by_where_its_carriers_lie": {"on or beside the defect": 6}, "sites_where_it_is_the_lowest_of_the_charges_tried_somewhere_in_the_gap": 6, "sites_by_unpaired_electrons": {"1": 6}, "sites_by_element_with_most_spin": {"Ti": 6}, "spin_on_the_added_Ti_where_the_state_has_unpaired_electrons": {"mean": 0.91, "standard_deviation": 0.03, "sites": 6}, "bonds_of_the_added_Ti": {"N": {"mean_number": 4.8, "mean_length_angstrom": 2.17}}, "formation_energy_in_r2scan_ev": {"mean": -2.67, "standard_deviation": 0.79, "sites": 6}}, {"charge": "+2", "sites_by_where_its_carriers_lie": {"on or beside the defect": 6}, "sites_where_it_is_the_lowest_of_the_charges_tried_somewhere_in_the_gap": 5, "sites_by_unpaired_electrons": {"2": 5, "0": 1}, "sites_by_element_with_most_spin": {"Ti": 5}, "spin_on_the_added_Ti_where_the_state_has_unpaired_electrons": {"mean": 1.66, "standard_deviation": 0.09, "sites": 5}, "bonds_of_the_added_Ti": {"N": {"mean_number": 4.7, "mean_length_angstrom": 2.24}, "Si": {"mean_number": 0.3, "mean_length_angstrom": 2.74}}, "formation_energy_in_r2scan_ev": {"mean": -2.3, "standard_deviation": 0.63, "sites": 6}}, {"charge": "+1", "sites_by_where_its_carriers_lie": {"on or beside the defect": 6}, "sites_where_it_is_the_lowest_of_the_charges_tried_somewhere_in_the_gap": 3, "sites_by_unpaired_electrons": {"1": 4, "3": 2}, "sites_by_element_with_most_spin": {"Ti": 6}, "spin_on_the_added_Ti_where_the_state_has_unpaired_electrons": {"mean": 1.29, "standard_deviation": 0.46, "sites": 6}, "bonds_of_the_added_Ti": {"N": {"mean_number": 4.7, "mean_length_angstrom": 2.27}, "Si": {"mean_number": 1.0, "mean_length_angstrom": 2.52}}, "formation_energy_in_r2scan_ev": {"mean": -0.82, "standard_deviation": 0.64, "sites": 6}}, {"charge": "0", "sites_by_where_its_carriers_lie": {"on or beside the defect": 6}, "sites_where_it_is_the_lowest_of_the_charges_tried_somewhere_in_the_gap": 6, "sites_by_unpaired_electrons": {"2": 6}, "sites_by_element_with_most_spin": {"Ti": 6}, "spin_on_the_added_Ti_where_the_state_has_unpaired_electrons": {"mean": 1.61, "standard_deviation": 0.16, "sites": 6}, "bonds_of_the_added_Ti": {"N": {"mean_number": 4.5, "mean_length_angstrom": 2.29}, "Si": {"mean_number": 1.0, "mean_length_angstrom": 2.45}}, "formation_energy_in_r2scan_ev": {"mean": 0.89, "standard_deviation": 0.86, "sites": 6}}], "film": {"cells": 6, "atoms_in_a_cell": {"N": 64, "Si": 48}, "atoms_of_all_its_cells_by_number_of_bonds_in_r2scan": {"N": {"2": 9, "3": 355, "4": 20}, "Si": {"4": 277, "5": 11}}, "density_in_r2scan_rvv10_g_per_cm3": 3.07, "static_dielectric_constant_in_r2scan": 8.51, "electronic_dielectric_constant_in_r2scan": 4.21, "gap_in_hse06_ev": 4.21, "gap_in_r2scan_ev": 3.29, "cells_found_to_trap_one_hole_stably_with_nothing_added_in_hse06": "6 of 6", "level_of_that_hole_above_valence_edge_in_hse06_ev": {"mean": 0.37, "standard_deviation": 0.08, "sites": 6}, "cells_found_to_trap_one_electron_stably_with_nothing_added_in_hse06": "6 of 6", "level_of_that_electron_above_valence_edge_in_hse06_ev": {"mean": 3.05, "standard_deviation": 0.23, "sites": 6}}, "run_times": ["a batch of r²SCAN relaxations in our DFT code, 131 runs (112 to 113 atoms): 10 to 536 s each on 16 vCPUs (AMD EPYC, Intel Xeon).", "a batch of HSE06 relaxations in our DFT code, 39 runs (112 to 113 atoms): 22 to 384 s each on 16 vCPUs (AMD EPYC).", "a batch of HSE06 single points in our DFT code, 6 runs (113 atoms): 367 to 470 s each on 16 vCPUs (AMD EPYC)."]}